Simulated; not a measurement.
{"formula": "C20H12N6O2", "space_group": "P2_1/c", "property": "Bader charges", "method": {"name": "r²SCAN+rVV10, with Bader's analysis of the density", "program": "our DFT code", "known_error": "In our tests on over 100 crystals, our DFT code's and VASP's mean charges of an element differed by 0.01 e in the median, and by about 0.3 e at most, in perchlorates, where our DFT code's match a calculation with all the electrons."}, "notes": ["Sites are numbered by element in the order of the structure's list, and are given only where an element's atoms differ by 0.05 e or more.", "A Bader charge is not an oxidation state: in a salt it's usually smaller, and in an alloy it also counts how the atoms share the space.", "Our own script averages the atoms' charges, and gives any maximum of the density on a bond between two like atoms of a non-metal or metalloid to those atoms.", "The remaining notes are on the crystal's structure and ground state.", "In a crystal of molecules, the gap in r²SCAN+rVV10 was typically 35 to 45% narrower than by G₀W₀ in our tests."], "structure": {"cell": {"a": 6.292, "b": 7.269, "c": 17.913, "beta": 103.2}, "sites": [["C", "4e", 0.0207, 0.0348, 0.1783], ["C", "4e", 0.0332, 0.0338, 0.4265], ["C", "4e", 0.1133, 0.5143, 0.6181], ["C", "4e", 0.1464, 0.0657, 0.5648], ["C", "4e", 0.1809, 0.1001, 0.4916], ["C", "4e", 0.3017, 0.5928, 0.7668], ["C", "4e", 0.3117, 0.6084, 0.6344], ["C", "4e", 0.372, 0.2007, 0.4839], ["C", "4e", 0.4096, 0.6473, 0.7109], ["C", "4e", 0.4048, 0.669, 0.5719], ["H", "4e", 0.0297, 0.0201, 0.0602], ["H", "4e", 0.059, 0.0579, 0.3694], ["H", "4e", 0.1339, 0.608, 0.3334], ["H", "4e", 0.2607, 0.1187, 0.6148], ["H", "4e", 0.3704, 0.6239, 0.8269], ["H", "4e", 0.4357, 0.2192, 0.7737], ["O", "4e", 0.4024, 0.2395, 0.4129], ["N", "4e", 0.1108, 0.5036, 0.7517], ["N", "4e", 0.3235, 0.653, 0.4986], ["N", "4e", 0.4674, 0.7379, 0.4623]], "relaxed_in": "r²SCAN+rVV10", "starting_structure": "a measured one from the Crystallography Open Database"}, "values": {"mean_charges_e": {"C": 0.33, "H": 0.1, "O": -1.14, "N": -0.93}, "charges_of_unlike_sites_e": {"C1": 0.57, "C2": -0.01, "C3": -0.02, "C4": -0.01, "C5": 0.02, "C6": 0.55, "C7": 0.02, "C8": 1.12, "C9": -0.03, "C10": 1.15, "H1": 0.11, "H2": 0.15, "H3": 0.08, "H4": 0.07, "H5": 0.08, "H6": 0.09, "N1": -1.28, "N2": -0.75, "N3": -0.76}, "mean_basin_volumes_Å3": {"C": 9.9, "H": 6.3, "O": 14.2, "N": 15.3}}, "ground_state": {"method": "r²SCAN+rVV10", "program": "our DFT code", "energy_above_hull_meV_per_atom": 289, "magnetic_order": "none"}, "notes_on_the_results": {"notes": ["The remaining notes are on the crystal's structure and ground state.", "Its volume ends 6% smaller than in the measured structure from which it began. The calculation leaves out thermal and zero-point expansion."]}, "run_times": {"this_property": ["Our DFT code, r²SCAN+rVV10 single point with Bader charges (80 atoms, 60 k-points): 63 s on 16 vCPUs (Intel Xeon)."]}}